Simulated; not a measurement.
{"what": "Decomposition of cyclo[CHCHCHCHCHCHCHCH] in the gas", "formula": "C8H8", "about": "The first step by which one uncharged molecule falls into two, in the gas, which competes with atomic layer deposition. Routes of several steps, chains of radicals, reactions between molecules and those on surfaces weren't searched, and any of them can be far faster. The molecule is a precursor, a co-reactant or a possible by-product of a cycle that deposits a conductor, and may never have been made. Formulas show which atoms are joined, and no multiple bonds.", "method": {"program": "The DFT code, in Gaussian basis sets, with all electrons and scalar relativity (X2C), but for the values that are marked as in plane waves.", "search": "The learned potential OrbMol-v2 searched each species' shapes, conformers and spins. It also ranked the breaking of every bond outside a ring, and the usual eliminations, in which an atom or group moves through a ring of up to six to another that then leaves. It sought the saddles of up to six with low products. DFT followed the loss of each ligand from a metal, and what the potential found likeliest of the rest. Retro-ene steps, those that break two bonds of a ring, and most within one alkyl group weren't searched.", "structures": "The lowest few forms of each low spin, and the saddles, were relaxed in PBE0-D3(BJ), which also gave the harmonic vibrations. That used x2c-TZVPPall on C and H, and the energies' basis on other atoms.", "energies": "Single points on those structures, each with a search for lower electronic states, in x2c-TZVPPall (quadruple zeta from K on) with added diffuse functions, and with no counterpoise correction. Open shells are unrestricted, and so is a singlet where that lowers it. Each species has the spin that is lowest in ωB97M-V, which is the main method, and a saddle has the molecule's. ωB97M(2) is a double hybrid, which can fail badly for a partly filled d shell.", "CCSD(T)": "On restricted Hartree–Fock orbitals, in x2c-TZVPPall, plus MP2's change on going to x2c-QZVPPall with added diffuse functions. Hf to Hg instead have cc-pwCVTZ-PP and cc-pwCVQZ-PP, with core potentials. The valence is correlated, with any shells just under it. It isn't extrapolated to a complete basis.", "plane_waves": "Four functionals that are used on metals' surfaces are shown for comparison, and enter no rate. They are PAW single points on the same structures and spins, with 10 Å or more between periodic images, and cutoffs centred on 510 or 570 eV. RPBE has no dispersion, and optB88-vdW is close kin to rev-vdW-DF2, so their agreement shows little.", "thermal_terms": "An ideal gas of rigid rotors with unscaled harmonic vibrations, in one conformer. The entropy of modes under about 100 cm⁻¹ is damped by Grimme's formula. All the methods share these terms, and the spin–orbit shift.", "charges_and_bond_orders": "Intrinsic charges come from the DFT code's own form of intrinsic atomic orbitals, and bond orders are Wiberg–Mayer indices in similar orbitals.", "rates": "A channel with a saddle has transition-state theory's rate, with no tunnelling. One without is a rough ceiling, as no path was calculated: the equilibrium constant, times the rate at which its products would rejoin at every collision of hard spheres 5 Å across. That ceiling and kT/h cap every channel. A barrier to rejoining, a change of spin or the need to line up can make the real rate lower by powers of ten. Each is then slowed to 100 Pa of N2 by Lindemann and Hinshelwood's formula, with strong collisions and harmonic states. They're forward rates alone, and an error of 10 kJ/mol changes one 8-fold at 300 °C. The shared entropies' error can be tenfold too, and isn't in the spread."}, "check_against_measurements": "On 36 measured main-group bond enthalpies (nearly all to H, halogens or alkyls, and none of them to Ga or In), ωB97M-V is off by a mean of 10 kJ/mol (3.1%), and passes the marks that were set beforehand. A check on 9 measured activation energies (of β-hydride elimination from alkyls of B, Al and Ga, and of the decay of SiH4, Si2H6 and GeH4) missed its marks, as only 5 gave a saddle in PBE0. With ωB97M-V added for such saddles, 9 of the same cases give one, and ωB97M-V is off by a mean of 10 kJ/mol (6.3%), and most on Si2H6, whose saddle lies under its products. Its changes between like molecules are 83% off, and too few are clear for a verdict. Against 5 measured rates of silanes' and aluminium alkyls' eliminations at high pressure, the rates were off by a mean factor of 18.1 in ωB97M-V, 19.8 in PBE0-D3(BJ) and 86.0 in r²SCAN-D4. As free-energy barriers, in ωB97M-V, 8 differences between them of over 0.2 eV (0.68 on average) were 29% off, and 100% had the right sign. So ωB97M-V missed our pass mark (tenfold, with differences under 50% off and 85% right in sign). No transition metal's rate was checked, nor the slowing at low pressure.", "searched": {"starts_of_the_molecule": 16, "channels_ranked_by_the_learned_potential": 3, "saddles_sought": 2, "saddles_that_it_found": 2}, "doubts": ["A molecule with a ring or a multiple bond often falls apart fastest by a shift of hydrogen, a retro-ene step or its ring's opening, which the total lacks."], "channels": [{"reaction": "cyclo[CHCHCHCHCHCHCHCH] → cyclo[CCHCHCHCHCHCHCH] + H", "how": "a covalent bond breaks", "products_less_the_molecule": {"enthalpy_at_298_K_kJ_per_mol": {"ωB97M-V": 406.4, "PBE0-D3(BJ)": 380.9, "r²SCAN-D4": 365.0, "ωB97M(2)": 411.3, "CCSD(T)": 409.5}, "agreement": "They agree on its sign, and span 46 kJ/mol, or 11% of ωB97M-V's.", "the_same_in_plane_waves": {"rev-vdW-DF2": 379.4, "r²SCAN+rVV10": 365.2, "optB88-vdW": 377.2, "RPBE": 356.2}, "PBE0-D3(BJ)_entropy_at_298_K_and_1_bar_J_per_mol_K": 131}, "ceiling_on_the_forward_rate_at_300_°C": {"log10_per_s_in_100_Pa_of_N2": {"ωB97M-V": -19.5, "PBE0-D3(BJ)": -17.2, "r²SCAN-D4": -15.7, "ωB97M(2)": -19.9, "CCSD(T)": -19.8}, "in_ωB97M-V": {"at_high_pressure": {"log10_per_s": -19.5, "Arrhenius_energy_kJ_per_mol": 409, "log10_of_the_prefactor_per_s": 17.8}, "log10_of_the_share_of_10_Pa_of_this_reactant_that_this_step_alone_would_split_at_equilibrium": -13.0}}}, {"reaction": "cyclo[CHCHCHCHCHCHCHCH] → cyclo[CCHCHCCHCHCHCH] + H2", "how": "H moves from C to H through a ring of 6 atoms, and the bond between that H and C breaks", "products_less_the_molecule": {"enthalpy_at_298_K_kJ_per_mol": {"ωB97M-V": 288.6, "PBE0-D3(BJ)": 291.8, "r²SCAN-D4": 268.9, "ωB97M(2)": 291.2, "CCSD(T)": 282.4}, "agreement": "They agree on its sign, and span 23 kJ/mol, or 8% of ωB97M-V's.", "the_same_in_plane_waves": {"rev-vdW-DF2": 249.4, "r²SCAN+rVV10": 269.3, "optB88-vdW": 247.7, "RPBE": 240.9}, "PBE0-D3(BJ)_entropy_at_298_K_and_1_bar_J_per_mol_K": 136}, "saddle": {"notes": "It's the lowest of 16 tries with the learned potential, refined in PBE0-D3(BJ). Only the potential's own saddle, which lies close by, was followed downhill to both sides.", "over_the_molecule": {"enthalpy_at_298_K_kJ_per_mol": {"ωB97M-V": 469.9, "PBE0-D3(BJ)": 454.6, "r²SCAN-D4": 434.4, "ωB97M(2)": 472.2, "CCSD(T)": 458.6}, "agreement": "They agree on its sign, and span 38 kJ/mol, or 8% of ωB97M-V's.", "the_same_in_plane_waves": {"rev-vdW-DF2": 408.9, "r²SCAN+rVV10": 433.7, "optB88-vdW": 415.1, "RPBE": 424.6}, "PBE0-D3(BJ)_entropy_at_298_K_and_1_bar_J_per_mol_K": 3}, "in_PBE0-D3(BJ)": {"imaginary_wavenumber_cm⁻¹": 1274, "breaking": [{"bond": "C–H", "length_Å": 1.584, "PBE0_order": 0.34}, {"bond": "C–H", "length_Å": 1.583, "PBE0_order": 0.34}], "forming": [{"bond": "H–H", "length_Å": 0.936, "PBE0_order": 0.55}], "atoms_Å": "C 0.000 0.000 0.000; H -0.216 0.756 -0.746; C 1.103 0.065 0.842; H 1.821 0.876 0.810; C 1.151 -0.936 1.784; H -0.307 -0.766 2.380; C 1.338 -2.248 1.808; H 1.099 -2.834 2.691; C 1.507 -2.946 0.512; H 2.430 -3.449 0.234; C 0.436 -3.009 -0.306; H 0.501 -3.563 -1.239; C -0.819 -2.375 0.161; H -1.562 -2.991 0.659; C -0.844 -1.054 0.260; H -1.050 -0.810 1.811"}}, "forward_rate_at_300_°C": {"log10_per_s_in_100_Pa_of_N2": {"ωB97M-V": -29.6, "PBE0-D3(BJ)": -28.2, "r²SCAN-D4": -26.3, "ωB97M(2)": -29.8, "CCSD(T)": -28.5}, "in_ωB97M-V": {"at_high_pressure": {"log10_per_s": -29.6, "Arrhenius_energy_kJ_per_mol": 476, "log10_of_the_prefactor_per_s": 13.8}, "log10_of_the_share_of_10_Pa_of_this_reactant_that_this_step_alone_would_split_at_equilibrium": -7.5}}}], "these_channels_together": {"conditions": "10 Pa of the vapour in 100 Pa of N2. In ωB97M-V at 300 °C the fastest is cyclo[CHCHCHCHCHCHCHCH] → cyclo[CCHCHCHCHCHCHCH] + H, which has only a ceiling. It's for single molecules, with no oligomer counted.", "fastest_of_them_at_300_°C": "the same in every method", "log10_of_the_ceiling_on_the_forward_rate_per_s": {"100 °C": {"ωB97M-V": -39.4, "PBE0-D3(BJ)": -35.8, "r²SCAN-D4": -33.6, "ωB97M(2)": -40.1, "CCSD(T)": -39.8}, "200 °C": {"ωB97M-V": -27.3, "PBE0-D3(BJ)": -24.5, "r²SCAN-D4": -22.8, "ωB97M(2)": -27.9, "CCSD(T)": -27.7}, "300 °C": {"ωB97M-V": -19.5, "PBE0-D3(BJ)": -17.2, "r²SCAN-D4": -15.7, "ωB97M(2)": -19.9, "CCSD(T)": -19.8}, "400 °C": {"ωB97M-V": -13.9, "PBE0-D3(BJ)": -12.0, "r²SCAN-D4": -10.7, "ωB97M(2)": -14.3, "CCSD(T)": -14.2}}, "spread_across_methods_in_powers_of_ten": {"100 °C": 6.5, "200 °C": 5.1, "300 °C": 4.2, "400 °C": 3.6}, "°C_at_which_the_ceiling_on_the_forward_rate_reaches_0.01_per_s": {"ωB97M-V": "over 800", "PBE0-D3(BJ)": 735, "r²SCAN-D4": 695, "ωB97M(2)": "over 800", "CCSD(T)": "over 800"}, "°C_at_which_cyclo[CHCHCHCHCHCHCHCH] → cyclo[CCHCHCHCHCHCHCH] + H_alone_would_split_1%_of_10_Pa_of_its_reactant_at_equilibrium": {"ωB97M-V": "over 800", "PBE0-D3(BJ)": "over 800", "r²SCAN-D4": "over 800", "ωB97M(2)": "over 800", "CCSD(T)": "over 800"}}, "species": [{"species": "cyclo[CHCHCHCHCHCHCHCH]", "spin_in_ωB97M-V": "singlet", "in_PBE0-D3(BJ)": {"bond_lengths_Å": {"C–H": [1.09], "C–C": [1.33, 1.46]}, "dipole_moment_D": 0.0, "highest_filled_level_eV": -6.2, "orbital_gap_eV": 4.84, "zero_point_energy_kJ_per_mol": 349.4, "entropy_at_298_K_J_per_mol_K": 324, "atoms_Å": "C 0.000 0.000 0.000; H -0.187 0.844 -0.659; C 1.056 0.071 0.809; H 1.668 0.969 0.762; C 1.438 -0.892 1.842; H 1.637 -0.468 2.824; C 1.651 -2.198 1.679; H 2.010 -2.761 2.538; C 1.550 -2.955 0.431; H 2.410 -3.578 0.194; C 0.494 -3.026 -0.378; H 0.555 -3.702 -1.228; C -0.798 -2.363 -0.197; H -1.669 -3.009 -0.282; C -1.011 -1.057 -0.034; H -2.043 -0.716 0.005"}}, {"species": "cyclo[CCHCHCHCHCHCHCH]", "spin_in_ωB97M-V": "doublet", "in_PBE0-D3(BJ)": {"bond_lengths_Å": {"C–C": [1.31, 1.37, 1.42, 1.45], "C–H": [1.08, 1.09]}, "atoms_Å": "C 0.000 0.000 0.000; C -0.989 -0.845 -0.125; H -0.844 -1.865 -0.468; C -2.325 -0.336 0.104; H -3.078 -1.002 0.511; C -2.730 0.908 -0.313; H -3.785 1.103 -0.136; C -2.121 1.945 -1.064; H -2.872 2.634 -1.440; C -0.825 2.351 -1.472; H -0.865 3.159 -2.198; C 0.447 2.056 -1.048; H 1.260 2.667 -1.428; C 0.724 1.088 -0.009; H 1.445 1.314 0.771"}}, {"species": "H", "spin_in_ωB97M-V": "doublet"}, {"species": "cyclo[CCHCHCCHCHCHCH]", "spin_in_ωB97M-V": "singlet", "in_PBE0-D3(BJ)": {"bond_lengths_Å": {"C–C": [1.3, 1.32, 1.35, 1.45, 1.52], "C–H": [1.08, 1.09]}, "atoms_Å": "C 0.000 0.000 0.000; C -1.184 0.389 -0.375; H -2.013 0.674 0.259; C -1.335 0.167 -1.870; H -1.420 0.983 -2.575; C -1.151 -1.093 -2.136; C -0.793 -2.339 -1.888; H -1.512 -3.139 -2.039; C 0.501 -2.711 -1.343; H 0.816 -3.730 -1.545; C 1.322 -1.979 -0.554; H 2.246 -2.462 -0.248; C 1.169 -0.600 -0.126; H 2.080 -0.032 0.043"}}, {"species": "H2", "spin_in_ωB97M-V": "singlet", "in_PBE0-D3(BJ)": {"bond_lengths_Å": {"H–H": [0.74]}, "atoms_Å": "H 0.000 0.000 0.000; H -0.017 0.678 -0.309"}}], "relaxed_again_in_plane_waves": {"method": "From the same search, relaxed in rev-vdW-DF2 with the spin held, and with vibrations by finite differences. Its entropy is harmonic, at 1 bar, with softer modes raised to 50 cm⁻¹.", "species": [{"species": "cyclo[CHCHCHCHCHCHCHCH]", "in_rev-vdW-DF2": {"spin": "singlet", "entropy_at_298_K_J_per_mol_K": 328, "wavenumbers_cm⁻¹_(imaginary_as_negative)": "178 221 244 279 336 336 626 626 650 659 752 788 789 870 914 938 938 942 962 963 973 1021 1197 1198 1212 1212 1343 1387 1387 1427 1636 1637 1644 1662 3014 3017 3017 3022 3032 3039 3039 3044"}}]}, "run_times": ["search over shapes, conformers and spins, with the learned potential OrbMol-v2, 4 runs (2 to 16 atoms): 13 to 41 s each on 4 vCPUs (AMD EPYC, Intel Xeon).", "rev-vdW-DF2 relaxations and vibrations in plane waves, in the DFT code (16 atoms): 878 s on 8 vCPUs (AMD EPYC).", "single points in four functionals in plane waves, in the DFT code, 7 runs (1 to 16 atoms): 44 to 409 s each on 8 vCPUs (AMD EPYC, Intel Xeon).", "PBE0-D3(BJ) relaxations and vibrations, in the DFT code, 3 runs (14 to 16 atoms): 74 to 143 s each on 8 vCPUs (AMD EPYC, Intel Xeon).", "single points in four functionals, with PBE0's charges and bond orders, in the DFT code, 4 runs (14 to 16 atoms): 120 to 436 s each on 8 vCPUs (Intel Xeon).", "survey of the ways to fall apart, with the learned potential OrbMol-v2 (16 atoms): 28 s on 4 vCPUs (Intel Xeon).", "CCSD(T) in a triple-zeta basis, and MP2 in a quadruple-zeta one, in the DFT code, 4 runs (14 to 16 atoms): 74 to 543 s each on 16 vCPUs (AMD EPYC, Intel Xeon).", "PBE0-D3(BJ) relaxations and vibrations, in the DFT code, 2 runs (1 to 2 atoms): 3 to 4 s each on 4 vCPUs (AMD EPYC).", "single points in four functionals, with PBE0's charges and bond orders, in the DFT code, 2 runs (1 to 2 atoms): 4 to 6 s each on 4 vCPUs (AMD EPYC).", "CCSD(T) in a triple-zeta basis, and MP2 in a quadruple-zeta one, in the DFT code, 2 runs (1 to 2 atoms): 2 to 3 s each on 4 vCPUs (AMD EPYC).", "search for a saddle point, with the learned potential OrbMol-v2, 2 runs (16 atoms): 115 to 123 s each on 4 vCPUs (AMD EPYC, Intel Xeon).", "PBE0-D3(BJ) saddle search and vibrations, in the DFT code (16 atoms): 130 s on 8 vCPUs (Intel Xeon)."]}